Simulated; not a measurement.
{"formula": "C16H12Cl3NO3", "space_group": "P-1", "property": "effective masses", "method": {"name": "r²SCAN+rVV10 without spin–orbit coupling or phonons, as the bare bands' conductivity masses, averaged over each edge's carriers at 300 K", "program": "The DFT code and BoltzTraP2 26.3.1"}, "notes": ["A carrier's mass is the harmonic mean over directions.", "The distance to the next band is the least at one k-point, among the states within 0.1 eV of the edge.", "A density-of-states mass gives the effective density of states at 300 K, and can lie under the conductivity mass where a band isn't parabolic.", "Values are capped at 50 mₑ. A heavier mass is only rough, and the interpolation's noise can make it far too light.", "Coordinates of k are in the reciprocal axes of the conventional cell.", "The remaining notes are on the crystal's structure and ground state.", "In a crystal of molecules, the gap in r²SCAN+rVV10 was typically 35 to 45% narrower than by G₀W₀ in our tests."], "caution": "Some of these results are doubtful; see the notes after them.", "values": {"electron_mass_mₑ": "over 50", "electron_masses_by_direction_mₑ": {"at 13° from [110]": 40, "at 18° from [1−10]": "over 50", "at 14° from the normal to the ab plane": "over 50"}, "electron_density_of_states_mass_mₑ": 16, "effective_density_of_conduction_states_at_300_K_per_cm3": 1.6e+21, "conduction_bottom_at": "Γ", "distance_to_the_next_conduction_band_eV": 0.13, "hole_mass_mₑ": 3.8, "hole_masses_by_direction_mₑ": {"at 7° from [11−1]": 1.5, "at 7° from [1−1−1]": 9.3, "at 19° from [101]": "over 50"}, "hole_density_of_states_mass_mₑ": 5.8, "effective_density_of_valence_states_at_300_K_per_cm3": 3.5e+20, "valence_top_at": "zone-boundary point k = (0.5, 0.5, 0)", "distance_to_the_next_valence_band_eV": 0.09}, "structure": {"cell": {"a": 9.516, "b": 9.696, "c": 10.035, "alpha": 63.84, "beta": 75.57, "gamma": 82.45}, "sites": [["C", "2i", 0.0465, 0.2944, 0.472], ["C", "2i", 0.0634, 0.8018, 0.6723], ["C", "2i", 0.0995, 0.4464, 0.3633], ["C", "2i", 0.1349, 0.2169, 0.595], ["C", "2i", 0.1454, 0.5737, 0.281], ["C", "2i", 0.1533, 0.8292, 0.0656], ["C", "2i", 0.177, 0.1199, 0.3623], ["C", "2i", 0.2015, 0.7236, 0.196], ["C", "2i", 0.2072, 0.9766, 0.9892], ["C", "2i", 0.2839, 0.1624, 0.5381], ["C", "2i", 0.3081, 0.7179, 0.675], ["C", "2i", 0.2924, 0.1078, 0.4233], ["C", "2i", 0.3093, 0.0202, 0.0404], ["C", "2i", 0.3056, 0.7678, 0.2466], ["C", "2i", 0.3437, 0.5532, 0.7783], ["C", "2i", 0.3593, 0.9149, 0.1686], ["H", "2i", 0.0661, 0.695, 0.4737], ["H", "2i", 0.0776, 0.1148, 0.6848], ["H", "2i", 0.0747, 0.7951, 0.0248], ["H", "2i", 0.1427, 0.2953, 0.6438], ["H", "2i", 0.1698, 0.0582, 0.8887], ["H", "2i", 0.1778, 0.0709, 0.2837], ["H", "2i", 0.2972, 0.7893, 0.7362], ["H", "2i", 0.3509, 0.1356, 0.9796], ["H", "2i", 0.344, 0.6849, 0.3462], ["H", "2i", 0.3954, 0.7582, 0.5734], ["H", "2i", 0.3918, 0.0512, 0.3903], ["H", "2i", 0.4416, 0.9463, 0.2073], ["O", "2i", 0.0595, 0.8648, 0.7537], ["O", "2i", 0.1776, 0.7226, 0.6281], ["O", "2i", 0.3874, 0.1565, 0.5937], ["N", "2i", 0.0496, 0.1953, 0.3933], ["Cl", "2i", 0.2121, 0.4876, 0.954], ["Cl", "2i", 0.3476, 0.4274, 0.6907], ["Cl", "2i", 0.5179, 0.5551, 0.81]], "relaxed_in": "r²SCAN+rVV10", "starting_structure": "a measured one from the Crystallography Open Database"}, "ground_state": {"method": "r²SCAN+rVV10", "program": "dft", "energy_above_hull_meV_per_atom": 353, "magnetic_order": "none"}, "notes_on_the_results": {"notes": ["Electrons, whose edge lies at Γ: 39.5 mₑ at 13° from [110], 110 at 18° from [1−10] and 250 at 14° from the normal to the ab plane, with a harmonic mean of 78. Their density-of-states mass, with all bands and valleys, is 15.8 mₑ. At the edge's own wavevector, the next band lies 0.22 eV higher. Among the states within 0.1 eV of the edge, that vertical distance falls to about 0.13 eV.", "Holes, whose edge lies at the zone-boundary point k = (0.5, 0.5, 0): 1.53 mₑ at 7° from [11−1], 9.27 at 7° from [1−1−1] and 51 at 19° from [101], with a harmonic mean of 3.83. Their density-of-states mass, with all bands and valleys, is 5.77 mₑ. At the edge's own wavevector, the next band lies 0.34 eV lower. Among the states within 0.1 eV of the edge, that vertical distance falls to about 0.09 eV.", "HSE06 puts the conduction bottom at zone-boundary point k = (0.5, 0.5, 0.5), so the electrons' masses may differ from these."], "on_the_method": {"known_error": "We have no test on crystals of molecules or on bands as narrow as its electrons' and holes', whose masses depend strongly on the functional, and whose real carriers often hop as small polarons."}}, "run_times": {"this_property": ["r²SCAN+rVV10 single point with band energies, 6 runs (70 atoms, 12 k-points): from 8 s (bands at 7 k-points) to 3.1 min (bands at 320 k-points) on 16 vCPUs, summing to 8.6 min.", "BoltzTraP2, band interpolation and Boltzmann transport (70 atoms, 6 bands, 310 irreducible k-points): 4 s on 4 vCPUs (AMD EPYC).", "Together these used 2.3 vCPU-hours."]}}